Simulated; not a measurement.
{"formula": "TiCl3", "space_group": "P-1", "property": "a calculation that gave no result", "of": {"calculation": "magnetocrystalline anisotropy", "settings": {"functional": "r2SCAN", "self-consistent": false}}, "method": {"name": "magnetocrystalline anisotropy, for the crystal as relaxed in r²SCAN+U+rVV10 (U = 1.4 eV on Ti)", "program": "dft"}, "notes": ["The remaining notes are on the crystal's structure and ground state.", "In our tests on five chlorides and bromides, the gap in r²SCAN with a U was up to 1.5 eV too narrow.", "r²SCAN+U+rVV10 can choose the wrong magnetic order, or give one to a crystal that really has none.", "A U can give moments to a compound with one d electron that really has none, as it does the metal SrVO₃, and VO₂, whose ions really pair.", "With a U, an order of the d orbitals can distort a crystal far more than it really does."], "structure": {"cell": {"a": 6.107, "b": 6.223, "c": 6.787, "alpha": 63.44, "beta": 63.83, "gamma": 60.64}, "sites": [["Ti", "2i", 0.1608, 0.178, 0.0005], ["Cl", "2i", 0.0631, 0.7744, 0.2369], ["Cl", "2i", 0.23, 0.5798, 0.7581], ["Cl", "2i", 0.4172, 0.0686, 0.2365]], "relaxed_in": "r²SCAN+U+rVV10 (U = 1.4 eV on Ti)", "starting_structure": "a measured one from the Crystallography Open Database"}, "ground_state": {"method": "r²SCAN+U+rVV10", "program": "dft", "energy_above_hull_meV_per_atom": 0, "magnetic_order": "antiferromagnetic"}, "notes_on_the_results": {"notes": ["The anisotropy is not settled, since second variation couldn't be solved, and self-consistent runs alone aren't made for an order of so low a symmetry. The finest k-mesh has 60 points, with a smearing of 0.05 eV.", "The remaining notes are on the crystal's structure and ground state.", "The crystal's relaxation began in space group R-3 with 8 atoms in the primitive cell, and didn't keep that symmetry."]}, "run_times": {"this_calculation": ["r²SCAN single point with force-theorem magnetic anisotropy, stopped by an error (16 atoms, 24 k-points, spin-polarised): 38 s on 16 vCPUs (Intel Xeon).", "r²SCAN single point, 2 runs (16 atoms, spin-polarised): 24 s (24 k-points) and 26 s (60 k-points) on 16 vCPUs (Intel Xeon).", "pymatgen, Ewald sums of magnetic dipoles: 1 s on 4 vCPUs (AMD EPYC).", "Together these used 24 vCPU-minutes."]}}